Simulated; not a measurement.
{"property": "segregation of a dopant, solute or vacancy to a planar fault", "host": "Al", "host_structure": "fcc", "fault": "intrinsic stacking fault on (1 1 1)", "guest": "Ag on a site of Al", "series": ["Guests on sites of Al at the intrinsic stacking fault on (1 1 1) in fcc Al"], "definition": "A segregation energy is that of the cell with the guest at a site, less that with it at the reference, 12.7 Å from the fault's middle. A negative one means that the fault binds the guest.", "method": "r²SCAN in VASP 6.6.1, with plane waves and PAW, in a fixed periodic cell of 132 sites, in which the faults lie 25 Å apart and the guest 9.8 Å from its images. The learned potential PET-MAD, which knows no charge, relaxed 15 starts, with the guest or its neighbours pushed off each site. r²SCAN relaxed every atom, from each ideal site, with no shake to break a start's symmetry. It took the PAW files Al and Ag, and our own optimiser moved the atoms. Any Bader charges are critic2's, on VASP's grid, and any moments are within the PAW spheres. The plane waves had a cutoff of 350 eV, with Gaussian smearing of 0.2 eV, and energies are taken to zero width. It was relaxed on 4×4×1 k-points, and its energy is on 10×10×3. Each final structure was run with and without spin, on the coarser mesh, and the lower state kept. PBEsol and RPBE repeated the main sites as single points on r²SCAN's structures, at 350 and 350 eV. The structures were scaled by 1.007 for PBEsol and 1.018 for RPBE, which brings the pure host to that functional's own volume. There is no spin–orbit coupling, and no vibration or temperature. Neighbours are listed out to 3.44 Å, or to 1.22 times the nearest one's distance if that is more. The clean fault's and the perfect crystal's values are from smaller cells, with their own meshes and cutoffs.", "known_errors": "No segregation energy has been checked directly. The changes that they imply in an intrinsic fault's energy missed their check against four measured alloys of Cu and Ag, with 5 to 10% of solute: all fell, as measured, but the median error was 75% (8 mJ/m²), and the three of Cu fell too far. Wider or longer cells, or denser k-meshes, moved the energies of ten substitutional solutes in nonmagnetic elemental metals by 0.005 eV (5%) on average, and at most by 0.02. Larger cells weren't tried in compounds. A search with three times the starts and no symmetry changed one of 13 cases drawn at random, none of them an interstitial, by over 0.01 eV. That was Ni in TiN, by 0.06, which can leave its site in several directions. A metal's expansion is an estimate, corrected by the finer mesh's stress and a guessed stiffness, and can differ by 0.05 Å from its relaxed structure's. Any checks and tests that are quoted were made in another program, our DFT code, on like cells. On six nonmagnetic solutes in metals, the two programs' segregation energies differed on average by 0.005 eV (6%) in r²SCAN, and 0.006 (9%) in PBEsol and RPBE.", "segregation_energy_on_the_site_nearest_the_fault's_middle_eV": {"r2SCAN": 0.012, "PBEsol": 0.02, "RPBE": 0.012}, "agreement": "The methods agree on the sign. They span 0.008, or 55% of their mean size.", "lowest_site_near_the_fault": {"height_ang": -5.78, "segregation_energy_eV": {"r2SCAN": -0.014, "PBEsol": -0.025, "RPBE": -0.023}}, "sites": [{"height_ang": -1.17, "segregation_energy_eV": {"r2SCAN": 0.012, "PBEsol": 0.02, "RPBE": 0.012}, "r2SCAN": {"without_the_guest": {"stacking": "hexagonal", "neighbours_ang": "6 Al at 2.821, 3 Al at 2.832, 3 Al at 2.846"}, "neighbours_ang": "3 Al at 2.807, 6 Al at 2.833, 3 Al at 2.890", "move_off_the_site_ang": 0.05, "bader_charge_e": -1.2, "segregation_on_the_coarser_mesh_eV": 0.046}}, {"height_ang": -3.48, "segregation_energy_eV": {"r2SCAN": 0.055, "PBEsol": 0.045, "RPBE": 0.038}, "r2SCAN": {"without_the_guest": {"stacking": "cubic", "neighbours_ang": "3 Al at 2.816, 6 Al at 2.821, 3 Al at 2.832"}, "neighbours_ang": "3 Al at 2.803, 6 Al at 2.828, 3 Al at 2.877", "move_off_the_site_ang": 0.04, "bader_charge_e": -1.2, "segregation_on_the_coarser_mesh_eV": 0.079}}, {"height_ang": -5.78, "segregation_energy_eV": {"r2SCAN": -0.014, "PBEsol": -0.025, "RPBE": -0.023}, "r2SCAN": {"without_the_guest": {"stacking": "cubic", "neighbours_ang": "3 Al at 2.816, 9 Al at 2.821"}, "neighbours_ang": "9 Al at 2.826, 3 Al at 2.841", "move_off_the_site_ang": 0.01, "bader_charge_e": -1.3, "segregation_on_the_coarser_mesh_eV": -0.021}}, {"height_ang": -10.39, "segregation_energy_eV": {"r2SCAN": -0.006}, "r2SCAN": {"without_the_guest": {"stacking": "cubic", "neighbours_ang": "12 Al at 2.822"}, "neighbours_ang": "9 Al at 2.830, 3 Al at 2.836", "move_off_the_site_ang": 0.0, "bader_charge_e": -1.2, "segregation_on_the_coarser_mesh_eV": -0.004}}, {"height_ang": -12.69, "role": "the reference", "stands_at_eV": 0.0, "r2SCAN": {"without_the_guest": {"stacking": "cubic", "neighbours_ang": "12 Al at 2.822"}, "neighbours_ang": "6 Al at 2.829, 6 Al at 2.835", "move_off_the_site_ang": 0.0, "bader_charge_e": -1.2}}], "change_in_the_fault's_energy_for_each_percent_of_those_sites_mJ_per_m2": {"about": "It's an estimate for dilute guests spread at random, with no segregation. One part sums the energies on the 6 atomic planes of Al nearest the fault, and is uncertain by about 0.8, from the reference alone. The other is from the clean fault's energies in our DFT code under biaxial strains of ±2%, as each per cent changes the lattice by +0.039%, taken as alike along all axes.", "r2SCAN": 2.4, "its_parts": {"from_the_sites": 2.5, "from_the_lattice": 0.0}}, "relaxation_volume_at_the_reference_from_the_cell's_pressure_r2SCAN_ang3": 1.8, "clean_fault_r2SCAN": {"energy_mJ_per_m2": 161, "expansion_along_the_normal_ang": 0.05, "volume_for_each_site_ang3": 15.9}, "perfect_crystal_r2SCAN": {"space_group": "Fm-3m (225)", "unstrained_cell_to_which_the_indices_refer": {"a_ang": 3.989, "b_ang": 3.989, "c_ang": 3.989, "alpha": 90.0, "beta": 90.0, "gamma": 90.0}, "bulk_modulus_at_fixed_shape_and_sites_GPa": 93}, "structures_r2SCAN": {"about": "The atoms are those nearest the guest, in Å from it, with z along the fault's normal.", "cell_ang": [[8.462, -4.885, 0.0], [0.0, 9.771, 0.0], [0.0, 0.0, 25.387]], "at_a_height_of_-1.17_ang": ["Ag 0.000 0.000 0.000", "Al 1.420 0.820 -2.279", "Al 0.000 -1.639 -2.279", "Al -1.420 0.820 -2.279", "Al 1.416 2.453 0.051", "Al 2.832 0.000 0.051", "Al -1.416 -2.453 0.051", "Al 1.416 -2.453 0.051", "Al -2.832 0.000 0.051", "Al -1.416 2.453 0.051", "Al 1.414 0.816 2.385", "Al 0.000 -1.633 2.385", "Al -1.414 0.816 2.385", "Al -2.826 -1.631 -2.263", "Al 2.826 -1.631 -2.263", "Al 0.000 3.263 -2.263", "Al -2.821 -1.629 2.380", "Al 2.821 -1.629 2.380", "Al 0.000 3.257 2.380", "Al 0.000 0.000 4.683", "Al -1.413 -0.816 -4.561", "Al 0.000 1.631 -4.561", "Al 1.413 -0.816 -4.561", "Al 2.819 3.254 -2.260", "Al 4.228 0.814 -2.260", "Al -1.409 -4.068 -2.260", "Al 1.409 -4.068 -2.260", "Al -4.228 0.814 -2.260", "Al -2.819 3.254 -2.260", "Al -4.228 -2.441 0.052"], "at_the_reference": ["Ag 0.000 0.000 0.000", "Al 1.414 2.450 0.000", "Al 2.829 0.000 0.000", "Al -1.414 -2.450 0.000", "Al 1.414 -2.450 0.000", "Al -2.829 0.000 0.000", "Al -1.414 2.450 0.000", "Al 1.416 0.818 -2.316", "Al -1.416 -0.818 2.316", "Al 1.416 -0.818 2.316", "Al 0.000 -1.635 -2.316", "Al 0.000 1.635 2.316", "Al -1.416 0.818 -2.316", "Al 2.826 1.632 2.308", "Al -2.826 -1.632 -2.308", "Al 0.000 -3.263 2.308", "Al 2.826 -1.632 -2.308", "Al -2.826 1.632 2.308", "Al 0.000 3.263 -2.308", "Al -4.228 -0.813 2.306", "Al 2.818 3.254 -2.306", "Al -2.818 -3.254 2.306", "Al 4.228 0.813 -2.306", "Al -1.409 -4.068 -2.306", "Al 2.818 -3.254 2.306", "Al 1.409 -4.068 -2.306", "Al 4.228 -0.813 2.306", "Al -4.228 0.813 -2.306", "Al -1.409 4.068 2.306", "Al -2.818 3.254 -2.306"]}, "run_times": ["r²SCAN relaxation of the perfect crystal, in VASP (1 atoms): 258 s on 16 vCPUs (AMD EPYC).", "r²SCAN relaxation of a fault, with single points of it and of the perfect crystal, in VASP (11 atoms): 968 s on 32 vCPUs (AMD EPYC).", "a search of a guest's sites and forms on the learned potential PET-MAD (132 atoms): 44 s on 16 vCPUs (Intel Xeon).", "r²SCAN runs of the wide cell without a guest, in VASP, 2 runs (132 atoms): 2,390 to 4,060 s each on 32 vCPUs (AMD EPYC).", "r²SCAN relaxation and single point of a guest at one site, in VASP, 5 runs (132 atoms): 2,816 to 8,469 s each on 32 vCPUs (AMD EPYC).", "PBEsol search for the perfect crystal's volume, in VASP (1 atoms): 50 s on 16 vCPUs (AMD EPYC).", "PBEsol single points on r²SCAN's structures, in VASP, 4 runs (132 atoms): 1,622 to 2,373 s each on 32 vCPUs (AMD EPYC, Intel Xeon).", "RPBE search for the perfect crystal's volume, in VASP (1 atoms): 55 s on 16 vCPUs (AMD EPYC).", "RPBE single points on r²SCAN's structures, in VASP, 4 runs (132 atoms): 1,477 to 1,983 s each on 32 vCPUs (AMD EPYC)."]}